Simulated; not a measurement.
{"formula": "AgGa2Al2", "space_group": "R-3m", "property": "Bader charges", "method": {"name": "r²SCAN, with Bader's analysis of the density", "program": "our DFT code", "known_error": "In our tests on over 100 crystals, our DFT code's and VASP's mean charges of an element differed by 0.01 e in the median, and by about 0.3 e at most, in perchlorates, where our DFT code's match a calculation with all the electrons."}, "notes": ["A Bader charge is not an oxidation state: in a salt it's usually smaller, and in an alloy it also counts how the atoms share the space.", "Our own script averages the atoms' charges, and gives any maximum of the density on a bond between two like atoms of a non-metal or metalloid to those atoms.", "Electrons between the atoms, as in an electride, count as an atom's unless the density has a maximum there."], "values": {"mean_charges_e": {"Ag": -0.51, "Ga": -0.17, "Al": 0.43}, "mean_basin_volumes_Å3": {"Ag": 19.0, "Ga": 18.1, "Al": 14.7}}, "structure": {"cell": {"a": 2.892, "c": 35.083}, "sites": [["Ag", "3a", 0, 0, 0], ["Ga", "6c", 0, 0, 0.1312], ["Al", "6c", 0, 0, 0.3988]], "relaxed_in": "r²SCAN", "starting_structure": "a calculated one from the Alexandria database"}, "ground_state": {"method": "r²SCAN", "program": "our DFT code", "energy_above_hull_meV_per_atom": 101, "magnetic_order": "none"}, "run_times": {"this_property": ["Our DFT code, r²SCAN single point with Bader charges (5 atoms, 1,323 k-points): 13 s on 4 vCPUs (AMD EPYC)."]}}